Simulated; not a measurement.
{"formula": "Pu", "space_group": "Fm-3m", "property": "plasma frequency and Fermi velocity", "method": {"name": "r²SCAN", "program": "The DFT code and BoltzTraP2 26.3.1", "known_error": "In our tests on 28 metals, its plasma frequencies missed the measured ones by 13% in the median and were mostly too high, most of all in the magnets Fe and FeSn, at 1.7 and 2.6 times the measured."}, "notes": ["BoltzTraP2 interpolated the bands from 913 irreducible k-points. The sums over the Fermi surface are at 300 K, without spin–orbit coupling. The plasma frequency is Drude's, unscreened. All electrons are taken to have one mean free path λ, which isn't calculated. Correlations that make electrons heavier are left out.", "In reality an actinide's 5f bands are much changed by spin–orbit coupling and by correlation, which are left out, so these figures are only a rough guide wherever those bands reach the Fermi level.", "These are the figures of the magnetic order that is given, and can change much with that order.", "The remaining notes are on the crystal's structure and ground state.", "A real form can lie above another if it is made at high pressure or temperature. DFT can also misrank two forms, as r²SCAN puts rutile above anatase, and hcp Co above bcc.", "A partly filled 5f shell has several states in r²SCAN, and a calculation can end in one that is up to 0.1 eV per atom above the lowest, with another gap and another ranking of the magnetic orders. In our tests, r²SCAN's volumes for metals with moments on plutonium ran from 6% too small to 10% too large.", "The ground state's moments on plutonium are the spins alone, without the orbital moments that spin–orbit coupling brings. The real moments on plutonium, and their order, may be quite different, and in many such metals they vanish.", "DFT can miss strong correlation in the 5f bands of plutonium, so the real states at the Fermi level may be quite different.", "r²SCAN can give a metal moments that are too large, or that the real one lacks, and can choose the wrong order."], "caution": "The crystal's structure or ground state is in some doubt; see the notes after the results.", "structure": {"cell": {"a": 4.566}, "sites": [["Pu", "4a", 0, 0, 0]], "relaxed_in": "r²SCAN", "starting_structure": "a measured one from the Crystallography Open Database"}, "values": {"plasma_frequency_eV": 5.27, "rms_fermi_velocity_1e5_m_per_s": 3.37, "resistivity_times_mean_free_path_1e-16_ohm_m2": 6.71}, "ground_state": {"method": "r²SCAN", "program": "dft", "energy_above_hull_meV_per_atom": 25, "magnetic_order": "antiferromagnetic"}, "notes_on_the_results": {"notes": ["On their own k-mesh, these sums have 2.23 states per eV and atom at the Fermi level.", "The remaining notes are on the crystal's structure and ground state.", "The crystal lies 25 meV per atom above another structure of this formula, one from the Materials Project in space group C2/m.", "In its magnetic order, a distortion strains the crystal by up to 2.1%, which is averaged out in the structure that is given.", "Spin–orbit coupling takes the ground state's density of states at the Fermi level from 2.32 to 2.80 per eV per atom. So large a change may come from a sharp peak, and is then unreliable."]}, "run_times": {"this_property": ["r²SCAN single point with band energies, 4 runs (2 atoms, 4,400 k-points, spin-polarised): from 29 s (bands at 366 k-points) to 43 s (bands at 320 k-points) on 4 vCPUs, summing to 2.4 min.", "r²SCAN single point with band energies (2 atoms, 4,400 k-points, bands at 913 k-points, spin-polarised): 17 s on 16 vCPUs (Intel Xeon).", "BoltzTraP2, band interpolation and Boltzmann transport, 3 runs (2 atoms, 10 bands): from 14 s (144 irreducible k-points) to 21 s (913 irreducible k-points) on 4 vCPUs (Intel Xeon), summing to 49 s.", "Together these used 17 vCPU-minutes."]}}